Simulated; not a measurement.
{"formula": "Li2ScGaCl6", "space_group": "R3", "property": "effective masses", "method": {"name": "r²SCAN without spin–orbit coupling or phonons, as the bare bands' conductivity masses, averaged over each edge's carriers at 300 K", "program": "The DFT code and BoltzTraP2 26.3.1"}, "notes": ["A carrier's mass is the harmonic mean over directions.", "The distance to the next band is the least at one k-point, among the states within 0.1 eV of the edge.", "Coordinates of k are in the reciprocal axes of the conventional cell.", "The remaining notes are on the crystal's structure and ground state.", "The gap of a halide in r²SCAN is typically 25 to 35% too narrow, by our tests."], "caution": "Some of these results are doubtful; see the notes after them.", "structure": {"cell": {"a": 6.598, "c": 18.259}, "sites": [["Li", "3a", 0, 0, 0], ["Li", "3a", 0, 0, 0.485], ["Sc", "3a", 0, 0, 0.6803], ["Ga", "3a", 0, 0, 0.2003], ["Cl", "9b", 0.0103, 0.3398, 0.4169], ["Cl", "9b", 0.0148, 0.6095, 0.26]], "relaxed_in": "r²SCAN", "starting_structure": "a calculated one from the Alexandria database"}, "values": {"electron_mass_mₑ": 6.6, "electron_masses_by_direction_mₑ": {"in the ab plane": 6.8, "along c": 6.1}, "electron_density_of_states_mass_mₑ": 13, "effective_density_of_conduction_states_at_300_K_per_cm3": 1.2e+21, "conduction_bottom_at": "near k = (0.56, −0.13, 0.27)", "distance_to_the_next_conduction_band_eV": 0.02, "hole_mass_mₑ": 4.4, "hole_masses_by_direction_mₑ": {"in the ab plane": 3.8, "along c": 6.5}, "hole_density_of_states_mass_mₑ": 5.0, "effective_density_of_valence_states_at_300_K_per_cm3": 2.8e+20, "valence_top_at": "zone-boundary point k = (0, 0, 1.5)", "distance_to_the_next_valence_band_eV": 1.42}, "ground_state": {"method": "r²SCAN", "program": "dft", "energy_above_hull_meV_per_atom": 68, "magnetic_order": "none"}, "notes_on_the_results": {"on_the_method": {"known_error": "We have no test on bands as narrow as its electrons' and holes', whose masses depend strongly on the functional, and whose real carriers often hop as small polarons."}}, "run_times": {"this_property": ["r²SCAN single point with band energies, 3 runs (10 atoms, 50 k-points): from 7 s (bands at 1 k-point) to 16 s (bands at 43 k-points) on 4 vCPUs (Intel Xeon), summing to 34 s.", "r²SCAN single point with band energies, 3 runs (10 atoms, 50 k-points): from 16 s (bands at 320 k-points) to 18 s (bands at 298 k-points) on 16 vCPUs (Intel Xeon), summing to 50 s.", "BoltzTraP2, band interpolation and Boltzmann transport (10 atoms, 4 bands, 322 irreducible k-points): 5 s on 4 vCPUs (Intel Xeon).", "Together these used 16 vCPU-minutes."]}}